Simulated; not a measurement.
{"formula": "Fe3Sb4O6F6", "space_group": "R3m", "property": "Bader charges", "method": {"name": "r²SCAN+U (U = 2.5 eV on Fe), with Bader's analysis of the density", "program": "our DFT code", "known_error": "In our tests on over 100 crystals, our DFT code's and VASP's mean charges of an element differed by 0.01 e in the median, and by about 0.3 e at most, in perchlorates, where our DFT code's match a calculation with all the electrons."}, "notes": ["A Bader charge is not an oxidation state: in a salt it's usually smaller, and in an alloy it also counts how the atoms share the space.", "Our own script averages the atoms' charges, and gives any maximum of the density on a bond between two like atoms of a non-metal or metalloid to those atoms.", "The values leave out spin–orbit coupling.", "The remaining notes are on the crystal's structure and ground state.", "In our tests on oxides, the gap in r²SCAN with a U missed measured ones by 0.5 eV on average, and was about as often too wide as too narrow.", "r²SCAN+U can choose the wrong magnetic order, or give one to a crystal that really has none.", "With a U, an order of the d orbitals can distort a crystal far more than it really does."], "structure": {"cell": {"a": 11.793, "c": 7.102}, "sites": [["Fe", "9b", 0.1654, 0.8346, 0], ["Sb", "3a", 0, 0, 0.9846], ["Sb", "9b", 0.1043, 0.8957, 0.5598], ["O", "9b", 0.0813, 0.9187, 0.8323], ["O", "9b", 0.2519, 0.7481, 0.1674], ["F", "18c", 0.0011, 0.2547, 0.1717]], "relaxed_in": "r²SCAN+U (U = 2.5 eV on Fe)", "starting_structure": "a calculated one from the Open Quantum Materials Database"}, "values": {"mean_charges_e": {"Fe": 1.57, "Sb": 2.05, "O": -1.32, "F": -0.83}, "mean_basin_volumes_Å3": {"Fe": 9.2, "Sb": 21.0, "O": 14.3, "F": 14.5}}, "ground_state": {"method": "r²SCAN+U", "program": "our DFT code", "energy_above_hull_meV_per_atom": 7, "magnetic_order": "antiferromagnetic"}, "notes_on_the_results": {"notes": ["The remaining notes are on the crystal's structure and ground state.", "The crystal's relaxation began in space group I-43m with 19 atoms in the primitive cell, and didn't keep that symmetry."]}, "run_times": {"this_property": ["Our DFT code, r²SCAN+U single point with Bader charges (38 atoms, 80 k-points, spin-polarised): 46 s on 16 vCPUs (AMD EPYC)."]}}